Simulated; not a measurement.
{"formula": "La5Sn3", "space_group": "P6_3/mcm", "property": "surface energy and work function", "of": {"face": "(1 0 -1 0)", "terminations": ["LaSn, with La at 2.18 Å beneath it as cut", "La, with La at 0.60 Å and Sn at 1.01 Å beneath it as cut"]}, "method": {"name": "r²SCAN on a slab", "program": "dft", "known_error": "In our r²SCAN tests on four faces of Fe and Ni, work functions were 0.25 to 1.0 eV too low, and Fe's mean surface energy matched measurement; other magnets' are untested."}, "notes": ["The slab was started in the crystal's magnetic order, and no other was tried at the face.", "The surface stress is rough: in our test on one face of a metal, it went from 0.8 to 1.9 N/m with the mesh and the thickness.", "The moments are sizes, for each element's outermost atoms, however deep those lie. Each is within a sphere whose radius is about 0.4 of its atom's shortest bond, so a change in that bond at the face changes the value by that alone.", "The cut breaks 12.0 La–Sn (3.27 to 3.46 Å) and 6.0 La–La (4.00 Å) bonds per nm², for the two new faces together.", "The slab's two sides differ, so its energy and stress are their means, and any pair of numbers is in the order of the terminations.", "The slab is bare and stoichiometric. A learned potential (PET-OMat) chose its cut and starting positions, from which r²SCAN relaxed it, with its middle held. A reconstruction may have been missed, and no other thickness was tried.", "The values leave out spin–orbit coupling.", "The remaining notes are on the crystal's structure and ground state.", "r²SCAN can give a metal moments that are too large, or that the real one lacks, and can choose the wrong order."], "structure": {"cell": {"a": 9.624, "c": 6.936}, "sites": [["La", "4d", "1/3", "2/3", 0], ["La", "6g", 0.2619, 0, 0.25], ["Sn", "6g", 0.6167, 0, 0.25]], "relaxed_in": "r²SCAN", "starting_structure": "a calculated one from the Materials Project", "slab": {"atoms": 32, "thickness_A": 16.7, "surface_cell": {"a": 6.94, "b": 9.62, "gamma": 90.0}}}, "values": {"mean_surface_energy_J_per_m2": 0.82, "work_function_eV": [2.88, 2.76], "mean_tensile_surface_stress_averaged_over_directions_N_per_m": 0.6, "outer_atoms_move_out_from_slab_middle_A": [{"La": 0.13, "Sn": -0.09}, {"La": -0.19}], "moment_within_spheres_of_topmost_atoms_μB": [{"La": 0.04}, {"La": 0.28}], "their_moment_within_spheres_in_the_crystal_μB": [{"La": 0.21}, {"La": 0.21}]}, "ground_state": {"method": "r²SCAN", "program": "dft", "energy_above_hull_meV_per_atom": 0, "magnetic_order": "ferromagnetic"}, "notes_on_the_results": {"notes": ["Another cut of this face gives 0.9 J/m²."]}, "run_times": {"this_property": ["The learned potential PET-OMat, first guess at the structure, which DFT may not use (16 atoms): 11 s on 4 vCPUs (AMD EPYC).", "The learned potential PET-OMat, screening and relaxations of candidate slabs, 3 runs (at most 96 atoms): from 51 s (1 face) to 5.0 min (12 faces) on 16 vCPUs, summing to 6.9 min.", "r²SCAN relaxation in a fixed cell, 5 runs (32 atoms, spin-polarised, cell with vacuum): from 86 s (16 k-points, 5 steps) to 4.5 min (16 k-points, 8 steps) on 16 vCPUs (AMD EPYC), summing to 16 min.", "r²SCAN single point, 8 runs (spin-polarised): from 57 s (16 atoms, 360 k-points) to 5.9 min (16 atoms, 384 k-points) on 16 vCPUs, summing to 25 min.", "Together these used 13 vCPU-hours.", "These runs were for 5 cuts of its faces together."]}}